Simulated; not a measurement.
{"property": "XPS core-level shifts at a defect", "host": "4H-SiC", "formula": "SiC", "space_group": "P6_3mc", "defect": "C on a site of Si next to an interstitial O", "symbol": "C_Si–O_i(0)", "charge": 0, "series": ["Core-level shifts of O in 4H-SiC", "Core-level shifts of the host's atoms around an interstitial guest next to C on a site of Si in 4H-SiC"], "method": "Every value is calculated by DFT, and not measured, in the plane-wave PAW program VASP 6.6.1. The cell has 160 sites, on a lattice from r²SCAN in our DFT code, with one mean-value k-point, a cutoff of 410 eV and the PAW files C, O and Si_GW. The start is the lowest state of this charge in an earlier search of many sites, shapes and spins, in r²SCAN and HSE06. Its relaxation is in the meta-GGA r²SCAN, as a closed shell. That state's bonds, charges and core levels are used to choose at most three atoms, within 5.5 Å of the defect. On that structure, r²SCAN, the screened hybrid HSE06 and the GGA PBEsol give each one's binding energy as the difference of two total energies (ΔSCF), without and with a whole core hole. Its electron leaves the cell, the valence electrons relax, and the atoms and the other core electrons are held. The hole has no spin, and there is no spin–orbit coupling. Such an energy holds a constant of the PAW file, so only its shift is given, from a reference in the same supercell. Our own code aligns each cell with the perfect one by its far atoms' core levels, and takes out the potential of a charged defect's images, as Kumagai and Oba's point charges (Phys. Rev. B 89, 195205) in the crystal's calculated static permittivity. Bader charges are from critic2, with the smooth valence density summed in the whole density's basins, so they can differ from all-electron ones. The warm-ups start from neutral atoms' density, which in a charged cell draws a harmless warning from VASP's mixer (BRMIX).", "definitions": "A positive shift is to a higher binding energy. It's that between two peaks of one sample, with one Fermi level, in the limit of few defects. A defect that moves the Fermi level also moves all the peaks together, which isn't counted. A charged defect's own potential is counted, with no screening by free carriers or by a nearby defect of the other sign. The initial-state part is from the Kohn–Sham core level in the ground state, and the screening part is the rest, which is negative where the electrons screen the hole better than at the reference. The final state is the one that an SCF with a closed shell reached, and there are no satellites, widths or intensities. Few atoms lie beside a dilute defect, so a shift doesn't show that its peak could be seen. A small v is a vacancy.", "lab_check": "This method missed its lab check, whose mark was a mean miss of 25%. On 36 shifts of a host's atom with one or two known bonds changed, r²SCAN's mean miss was 0.63 eV, or 56% of the measured shifts' mean size (59% in HSE06 and 52% in PBEsol). Of the 34 that were measured at 0.3 eV or more, it gave 33 the right sign and 1 almost no shift, but it gave the smaller shift of Si–H in silicon the wrong sign. All are lines of O, C, Si, Ge or As, so no metal's line was checked, and none was measured at a lone defect in a bulk crystal. They are of the same bond at a surface, at an interface or in a film, where its strain, screening and charge differ. Our shift was too large in 13 of the 14 where our defect was charged (mostly O–H), and too small in 15 of the 22 where it was neutral. On 6 shifts between two forms of a guest, mostly in heavily doped or implanted samples, r²SCAN's mean miss was 2.55 eV (89%), with every sign right. Most of that miss is from two shifts in SiO₂ between forms of opposite charge, which it made about 2.5 times too large.", "known_error": "In our tests in r²SCAN, a cell about twice as large moved 35 shifts at 16 charged defects by a mean 0.02 eV (1.5% of their mean size) and at most 0.08, and 12 shifts at 6 neutral ones by a mean 0.04 eV (6%) and at most 0.15, at a deep defect in silicon. A cutoff of 600 eV with harder PAW files for the light elements moved 20 shifts by a mean 0.01 eV (0.7%). Like atoms' core levels in the perfect cells differ by up to 0.04 eV, and mostly by under 0.01, so a shift of under 0.1 eV means little. Searching 61 defects again, with three times the random moves, found a lower state at 7 of their 183 stable charges (4%).", "notes": ["In our tests on a few gas molecules, the frozen core of this PAW file for Si made Si 2p shifts about 10% larger than all-electron ΔSCF's in PySCF with bonds to F or Cl, and about 20% with bonds to O."], "lines": [{"line": "O 1s", "atom": "O2", "which": "the defect's own O", "neighbours_in_r²SCAN": "1 C at 1.42 Å and 2 Si at 1.61 to 1.96 Å", "Bader_charge_in_r²SCAN_e": -1.49, "against": "the line of O_C(+2) in the same crystal", "shift_eV": {"r²SCAN": -2.07, "HSE06": -2.08, "PBEsol": -1.84}, "agreement_between_methods": "The three methods agree on the sign. They span 0.24 eV, or 12% of their mean size.", "parts_in_r²SCAN_eV": {"initial_state": -2.9, "screening": 0.83}, "alignment_and_images_included_in_r²SCAN_eV": -0.69, "reference_sites_in_r²SCAN": [{"neighbours": "4 Si at 2.00 to 2.02 Å", "Bader_charge_e": -1.66}]}, {"line": "C 1s", "atom": "C1", "which": "part of the defect itself, on no site of C's own or sharing one", "neighbours_in_r²SCAN": "4 C at 1.56 to 1.70 Å", "Bader_charge_in_r²SCAN_e": 0.08, "against": "the mean line of C's sites in the perfect crystal", "shift_eV": {"r²SCAN": 3.12, "HSE06": 3.18, "PBEsol": 2.98}, "agreement_between_methods": "The three methods agree on the sign. They span 0.20 eV, or 6% of their mean size.", "parts_in_r²SCAN_eV": {"initial_state": 3.19, "screening": -0.07}, "alignment_and_images_included_in_r²SCAN_eV": -0.02, "reference_sites_in_r²SCAN": [{"share": 0.5, "neighbours": "4 Si at 1.88 to 1.90 Å", "Bader_charge_e": -2.73, "shift_from_the_mean_eV": -0.03}, {"share": 0.5, "neighbours": "4 Si at 1.89 Å", "Bader_charge_e": -2.73, "shift_from_the_mean_eV": 0.03}]}, {"line": "Si 2p", "atom": "Si4", "which": "the Si whose bonds the defect changes most, or one of several such, which is on or near a site of its own, 1.6 Å from the nearest part of the defect", "neighbours_in_r²SCAN": "1 O at 1.61 Å and 3 C at 1.84 to 1.85 Å", "Bader_charge_in_r²SCAN_e": 2.85, "against": "the line of Si on the same kind of site in the perfect crystal", "shift_eV": {"r²SCAN": 0.25, "HSE06": 0.24, "PBEsol": 0.22}, "shift_from_the_mean_line_of_all_its_sites_eV": {"r²SCAN": 0.27, "HSE06": 0.26, "PBEsol": 0.24}, "agreement_between_methods": "The three methods agree on the sign. They span 0.03 eV, or 13% of their mean size.", "parts_in_r²SCAN_eV": {"initial_state": 0.09, "screening": 0.16}, "alignment_and_images_included_in_r²SCAN_eV": -0.02, "reference_sites_in_r²SCAN": [{"share": 0.5, "neighbours": "4 C at 1.88 to 1.89 Å", "Bader_charge_e": 2.74, "shift_from_the_mean_eV": -0.02}, {"is_this_atom's": true, "share": 0.5, "neighbours": "4 C at 1.89 to 1.90 Å", "Bader_charge_e": 2.73, "shift_from_the_mean_eV": 0.02}]}], "structure_in_r²SCAN": {"shape": "One C lies on a 4-fold site of Si, with 4 C at 1.56 to 1.70 Å. One O lies 0.91 Å from a 4-fold site of C, with 1 C at 1.42 Å and 2 Si at 1.61 to 1.96 Å. Those two atoms are 2.47 Å apart. Of the host's other atoms, these have drawn apart: Si–C from 1.90 to 2.82 Å. The site of Si that holds C is of kind 1 of 2, which has 4 C at 1.88 to 1.89 Å in the perfect crystal. The site of C that holds C and O is of kind 1 of 2, which has 4 Si at 1.88 to 1.90 Å in the perfect crystal.", "largest_force_eV_per_Å": 0.02, "triplet_above_the_closed_shell_at_this_structure_and_k_point_eV": 2.9, "nearest_and_most_shifted_atoms": {"columns": "atom, x, y and z (Å from the defect's middle), Bader charge (e), and initial-state shift (eV; C 1s, O 1s and Si 2p) from its own site in the perfect crystal, or for one of the defect's own atoms from its reference", "rows": ["C1 -0.941 -0.234 0.762 +0.08 +3.19", "O2 0.942 0.234 -0.762 -1.49 -2.90", "C3 0.385 0.541 0.506 -0.75 +1.62", "Si4 0.683 0.625 -2.299 +2.85 +0.09", "C5 -0.932 -0.243 2.399 -2.01 +0.66", "C6 -2.273 0.560 0.080 -2.02 +0.82", "C7 -0.893 -1.794 0.088 -2.00 +0.88", "Si8 2.132 -0.256 0.723 +2.78 +0.22", "C9 2.258 -0.261 -2.703 -2.73 -0.30", "C10 2.200 -1.997 0.004 -2.70 -0.04", "C11 -0.907 -0.228 -2.645 -2.76 -0.14", "Si12 0.578 2.432 0.728 +2.71 -0.04", "Si13 2.200 -1.987 -1.913 +2.71 +0.04", "C14 3.666 0.639 0.001 -2.69 +0.14", "C15 0.648 2.442 -2.593 -2.76 +0.09", "Si16 -2.437 -1.122 3.129 +2.73 -0.11", "C17 2.140 3.262 0.000 -2.70 +0.26", "C18 2.231 -0.250 2.595 -2.75 -0.33"]}, "references": {"O_C(+2)": "One O lies on a 4-fold site of C, with 4 Si at 2.00 to 2.02 Å. The site of C that holds O is of kind 1 of 2, which has 4 Si at 1.88 to 1.90 Å in the perfect crystal."}, "primitive_cell_Å": ["3.0779 0.0000 0.0000", "-1.5390 2.6655 0.0000", "0.0000 0.0000 10.0772"], "supercell_matrix": [[0, 4, 0], [2, -1, -1], [-5, -2, 0]], "nearest_image_Å": 12.3}, "run_times": ["r²SCAN relaxation in VASP, with core levels and a triplet's single point, 2 runs (160 to 161 atoms): 574 to 726 s each on 16 vCPUs (AMD EPYC, Intel Xeon).", "r²SCAN relaxation of the perfect cell in VASP, with core levels and Bader charges (160 atoms): 369 s on 16 vCPUs (AMD EPYC).", "r²SCAN single point in VASP, and its Bader charges in critic2, 3 runs (160 to 161 atoms): 183 to 310 s each on 16 vCPUs (AMD EPYC).", "r²SCAN single points without a core hole and with each, in VASP, from a semilocal warm-up, 4 runs (160 to 161 atoms): 379 to 752 s each on 16 vCPUs (AMD EPYC).", "HSE06 single point without a core hole, in VASP, from a semilocal warm-up, 3 runs (160 to 161 atoms): 407 to 713 s each on 16 vCPUs (AMD EPYC).", "HSE06 single point with a core hole, in VASP, from a semilocal warm-up, 8 runs (160 to 161 atoms): 397 to 813 s each on 16 vCPUs (AMD EPYC).", "PBEsol single points without a core hole and with each, in VASP, from a semilocal warm-up, 4 runs (160 to 161 atoms): 113 to 344 s each on 16 vCPUs (AMD EPYC, Intel Xeon).", "PBEsol single point without a core hole, in VASP, from a semilocal warm-up (160 atoms): 72 s on 16 vCPUs (AMD EPYC)."]}